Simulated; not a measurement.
{"material": "amorphous Hf₈₆La₁₄ oxide", "family": "amorphous high-κ oxides", "design": {"base": "Hf", "second": "La", "second_percent": 14, "third": null, "third_percent": 0, "fourth": null, "fourth_percent": 0, "nitrogen": 0}, "nominal_atomic_percent": {"Hf": 29.35, "La": 4.78, "O": 65.87}, "method": "One cell of this glass, which learned potentials quenched from the melt and DFT then relaxed. One cell's values scatter about the glass's. Springs kept the hot anions from pairing. So fast a quench leaves more disorder than a real glass has, and the composition may really crystallise or unmix. VASP then calculated the cells in r²SCAN+rVV10 at one k-point, without spin. A learned potential proposes how the ions follow a strain or a field, and directions in which it slides are pinned. That can leave one cell's modulus a fifth too high. The moduli are Voigt's averages, an upper bound. Neighbours are counted within 1.32 times the cation's usual distance to its three nearest anions, and their means are over the cations. The mean bond length averages each kind of bond's median. The formation energy is from the elements' crystals and molecules, with no correction. The electrons' responses are plain r²SCAN's. The spectrum is of independent electrons on a finer mesh, with the empty bands raised by HSE06's shift. Tauc's line is fitted where α is 30,000 to 200,000 per cm, and no gap is given where it ends well below the cells' lowest transitions. The index is at 633 nm, from ε∞ in a finite field, with that spectrum's dispersion.", "check_against_measurements": {"summary": "Against measurements on dense films and bulk glasses of oxides and oxynitrides, this method's mean error, and its root-mean-square error in a change, were: density 1% low and 5% (45 cases); Young's modulus 18% low and 21% (29 cases); index 1% high and 3% (34 cases); dielectric constant κ 3% low and 37% (76 cases); Tauc gap 13% low and 23% (31 cases, and 1 with no value). Over amorphous materials of all sorts, they were 1% high and 2% for 50 bond lengths, and 1% high and 13% for 53 coordination numbers. No formation energy or thermal conductivity was compared.", "properties": {"density": {"bar": "met", "least_change_taken_as_resolved": "12%"}, "Young's modulus": {"bar": "missed, with an error in a change of 21% (23% among films), against a bar of 11% and 64% for predicting no change", "least_change_taken_as_resolved": "26%"}, "refractive index": {"bar": "missed, with an error in a change of 4.1% among films, against a bar of 3.5% and 19% for predicting no change", "least_change_taken_as_resolved": "7%"}, "dielectric constant κ": {"bar": "missed, with an error in a change of 37% (45% among films), against a bar of 15% and 90% for predicting no change", "least_change_taken_as_resolved": "57%"}, "Tauc gap": {"bar": "missed, with an error in a change of 23%, against a bar of 9% and 39% for predicting no change", "least_change_taken_as_resolved": "26%"}, "mean bond length": {"bar": "missed, with an error in a change of 2.7% among films, against a bar of 2% and 22% for predicting no change", "least_change_taken_as_resolved": "4%"}, "mean coordination number": {"bar": "missed, with an error in a change of 13% (15% among films), against a bar of 10% and 69% for predicting no change", "least_change_taken_as_resolved": "17%"}}}, "atoms_in_the_cell": {"Hf": 29, "La": 4, "O": 64}, "density_g_per_cm3": 9.264, "youngs_modulus_gpa": 163.383, "mean_coordination": 6.697, "mean_bond_length_angstrom": 2.161, "formation_energy_ev_per_atom": -3.781, "static_dielectric_constant": 17.958, "refractive_index": 2.095, "tauc_gap_ev": 5.592, "bulk_modulus_gpa": 149.408, "shear_modulus_gpa": 61.993, "electronic_dielectric_constant": 4.27, "hse06_gap_between_levels_at_gamma_ev": 5.519, "failures": [], "structure_from_the_learned_potential": {"cubic_cell_side_angstrom": 10.679, "positions_angstrom": {"Hf": [[5.441, 9.908, 1.077], [9.439, 0.484, 6.511], [5.949, 2.119, 2.74], [8.302, 3.557, 0.191], [6.821, 8.624, 8.697], [1.972, 6.929, 4.525], [1.626, 2.108, 8.377], [3.987, 7.607, 7.121], [6.722, 6.819, 0.765], [9.185, 3.802, 6.345], [1.233, 9.335, 7.807], [3.573, 10.247, 4.04], [1.377, 5.414, 7.527], [4.269, 4.805, 2.145], [9.858, 2.643, 3.083], [5.176, 7.631, 3.737], [4.754, 2.769, 5.746], [0.781, 4.662, 0.06], [0.41, 10.03, 3.113], [9.402, 7.481, 5.708], [1.67, 3.07, 5.1], [9.04, 6.128, 8.908], [4.144, 0.056, 8.74], [7.973, 9.844, 3.126], [6.248, 0.014, 5.968], [6.625, 5.773, 6.627], [7.144, 1.514, 8.782], [10.07, 7.21, 2.394], [7.501, 4.935, 3.613]], "La": [[2.68, 1.827, 1.146], [10.14, 0.055, 10.577], [4.485, 4.28, 9.261], [2.363, 8.311, 0.477]], "O": [[8.445, 6.128, 2.105], [7.701, 6.648, 4.881], [8.004, 4.796, 7.785], [4.43, 0.666, 2.522], [2.899, 2.669, 6.685], [10.655, 6.581, 4.282], [5.121, 6.718, 5.566], [6.152, 10.612, 9.73], [0.639, 6.435, 1.053], [1.706, 0.069, 4.396], [8.581, 1.66, 10.215], [5.277, 9.369, 7.34], [9.439, 4.2, 4.265], [4.271, 0.549, 5.521], [9.504, 8.727, 3.993], [0.428, 6.273, 9.122], [1.864, 5.057, 5.398], [1.943, 4.116, 9.084], [8.418, 2.116, 7.255], [5.233, 4.283, 6.986], [4.831, 3.001, 1.324], [0.508, 3.469, 7.057], [3.138, 8.745, 8.63], [0.057, 0.566, 8.084], [1.338, 10.437, 1.435], [3.448, 6.301, 3.304], [3.51, 1.928, 9.355], [9.496, 0.651, 2.755], [5.633, 3.984, 3.621], [5.709, 6.916, 8.165], [9.738, 4.266, 9.641], [0.936, 1.949, 10.274], [3.462, 8.419, 4.97], [7.755, 3.193, 2.261], [4.133, 8.802, 2.336], [7.605, 5.399, 10.361], [6.534, 3.089, 9.771], [10.249, 9.192, 6.535], [1.357, 8.225, 2.947], [1.738, 7.52, 6.596], [3.719, 10.312, 0.027], [10.05, 5.822, 6.774], [8.113, 10.589, 5.056], [10.214, 1.944, 5.27], [7.33, 4.174, 5.486], [3.273, 5.959, 7.953], [10.134, 3.638, 1.34], [1.115, 2.545, 3.171], [2.435, 0.267, 7.668], [7.739, 10.323, 7.647], [6.919, 0.457, 1.899], [5.662, 8.284, 10.472], [6.267, 1.71, 4.718], [5.995, 6.135, 2.644], [4.899, 5.762, 0.478], [5.535, 1.417, 7.469], [8.186, 7.784, 9.954], [6.767, 8.505, 2.123], [3.457, 2.987, 4.198], [9.551, 9.031, 1.627], [5.967, 9.431, 4.357], [2.52, 4.294, 1.134], [8.077, 7.447, 7.371], [0.699, 9.027, 9.645]]}}, "structure_relaxed_by_dft": {"cubic_cell_side_angstrom": 10.659, "positions_angstrom": {"Hf": [[5.44, 9.896, 1.07], [9.421, 0.477, 6.5], [5.934, 2.118, 2.75], [8.288, 3.55, 0.188], [6.801, 8.611, 8.679], [1.958, 6.905, 4.516], [1.612, 2.104, 8.356], [3.975, 7.596, 7.096], [6.708, 6.814, 0.759], [9.161, 3.801, 6.338], [1.229, 9.315, 7.8], [3.596, 10.219, 4.039], [1.373, 5.395, 7.494], [4.262, 4.793, 2.14], [9.83, 2.643, 3.075], [5.163, 7.599, 3.727], [4.749, 2.758, 5.755], [0.779, 4.638, 0.054], [0.416, 10.022, 3.141], [9.376, 7.467, 5.692], [1.667, 3.036, 5.073], [9.028, 6.123, 8.894], [4.139, 0.065, 8.712], [7.97, 9.822, 3.106], [6.241, 0.004, 5.956], [6.603, 5.77, 6.624], [7.133, 1.517, 8.764], [10.063, 7.201, 2.383], [7.488, 4.935, 3.604]], "La": [[2.688, 1.81, 1.135], [10.12, 0.049, 10.579], [4.462, 4.273, 9.258], [2.377, 8.297, 0.496]], "O": [[8.427, 6.128, 2.107], [7.668, 6.661, 4.862], [7.989, 4.793, 7.77], [4.439, 0.655, 2.519], [2.895, 2.671, 6.674], [10.619, 6.558, 4.271], [5.096, 6.681, 5.552], [6.143, 10.592, 9.716], [0.653, 6.418, 1.052], [1.726, 0.085, 4.406], [8.565, 1.656, 10.193], [5.269, 9.347, 7.323], [9.422, 4.191, 4.267], [4.269, 0.557, 5.522], [9.516, 8.723, 3.99], [0.428, 6.259, 9.1], [1.854, 5.034, 5.37], [1.926, 4.104, 9.049], [8.397, 2.112, 7.231], [5.237, 4.267, 6.997], [4.834, 2.994, 1.318], [0.504, 3.447, 7.02], [3.132, 8.738, 8.601], [0.061, 0.56, 8.068], [1.335, 10.41, 1.445], [3.435, 6.281, 3.292], [3.494, 1.927, 9.337], [9.483, 0.652, 2.742], [5.624, 3.979, 3.623], [5.687, 6.909, 8.147], [9.716, 4.249, 9.606], [0.919, 1.973, 10.263], [3.452, 8.392, 4.966], [7.742, 3.188, 2.265], [4.119, 8.778, 2.328], [7.598, 5.396, 10.343], [6.529, 3.099, 9.742], [10.23, 9.169, 6.528], [1.347, 8.211, 2.952], [1.727, 7.499, 6.576], [3.715, 10.308, 0.031], [10.024, 5.812, 6.764], [8.102, 10.537, 5.045], [10.194, 1.917, 5.233], [7.311, 4.183, 5.474], [3.263, 5.944, 7.924], [10.108, 3.658, 1.341], [1.113, 2.529, 3.138], [2.43, 0.271, 7.647], [7.731, 10.311, 7.639], [6.915, 0.461, 1.897], [5.643, 8.271, 10.447], [6.27, 1.706, 4.725], [5.979, 6.107, 2.625], [4.881, 5.762, 0.468], [5.517, 1.409, 7.462], [8.17, 7.78, 9.939], [6.739, 8.487, 2.132], [3.464, 2.956, 4.179], [9.502, 9.015, 1.632], [5.911, 9.416, 4.355], [2.525, 4.286, 1.111], [8.056, 7.443, 7.357], [0.699, 9.008, 9.636]]}}, "run_times": ["melt and quench on the learned potential PET-MAD-S 1.6 (with VASP's single points, to correct its pressure), 5 runs (97 to 102 atoms): 3,233 to 7,321 s each on 4 vCPUs (AMD EPYC, Intel Xeon).", "r²SCAN+rVV10 relaxation in VASP, 6 runs (97 to 102 atoms): 365 to 2,176 s each on 16 vCPUs (AMD EPYC, Intel Xeon).", "r²SCAN response to a field in VASP, 4 runs (97 to 102 atoms): 1,762 to 3,338 s each on 16 vCPUs (AMD EPYC, Intel Xeon).", "r²SCAN+rVV10 force constants in VASP, 4 runs (97 to 102 atoms): 677 to 1,213 s each on 16 vCPUs (AMD EPYC, Intel Xeon).", "r²SCAN+rVV10 elastic constants in VASP, 6 runs (97 to 102 atoms): 1,070 to 2,039 s each on 16 vCPUs (AMD EPYC).", "HSE06 levels in VASP, 4 runs (97 to 102 atoms): 234 to 389 s each on 16 vCPUs (AMD EPYC, Intel Xeon).", "r²SCAN optical spectrum in VASP, 4 runs (97 to 102 atoms): 599 to 1,291 s each on 16 vCPUs (AMD EPYC, Intel Xeon).", "melt and quench on the learned potential PET-MAD-S 1.6 (100 atoms): 3,372 s on 4 vCPUs (Intel Xeon)."]}